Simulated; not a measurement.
{"formula": "YCd4O(BO3)3", "space_group": "Cm", "property": "an insulator's optical gap, which is its quasiparticle gap less the exciton's binding", "method": {"name": "G₀W₀ with the Bethe–Salpeter equation, starting from the crystal as relaxed in r²SCAN", "program": "dft", "as_run": ["Optical gap by G₀W₀ and the Bethe–Salpeter equation, in the DFT code, from r²SCAN's states on its structure from r²SCAN. Spin–orbit coupling, phonons and the ions' screening are left out."], "by_quantity": ["optical gap: G₀W₀ and the Bethe–Salpeter equation, for the lowest exciton, which may be dark or indirect; estimated for the indirect exciton, with the direct one at 4.08 eV"], "in_general": "The lowest singlet exciton's binding energy is taken off G₀W₀'s gap from r²SCAN, which copper can make 1 eV too low. Spin–orbit coupling, phonons and the ions' screening are left out. The result missed 45 measured optical gaps above 3 eV by 0.4 eV on average, against HSE06's 0.8. It was 0.3 eV too high in d⁰ and f⁰ oxides under 5 eV, probably partly because our basis is incomplete, and averaged 0.3 too low above 5 eV. The DFT code calculates the quasiparticle levels and solves the equation. Our own scripts extrapolate both in k-points and basis, subtract the binding from the gap, and use the Wannier–Mott formula for an exciton that is too wide.", "caveats": ["No parameter was fitted to measurement, but r²SCAN is G₀W₀'s usual start here because it came nearest to measured gaps in tests, which may have included this crystal."]}, "notes": ["Optical gap by G₀W₀ and the Bethe–Salpeter equation, in the DFT code, from r²SCAN's states on its structure from r²SCAN. Spin–orbit coupling, phonons and the ions' screening are left out."], "structure": {"cell": {"a": 7.924, "b": 15.726, "c": 3.491, "beta": 99.99}, "sites": [["Y", "2a", 0.0006, 0, -0.0041], ["Cd", "4b", 0.1401, 0.3882, 0.3351], ["Cd", "4b", 0.2615, 0.184, 0.6337], ["B", "2a", 0.3693, 0, 0.7062], ["B", "4b", 0.4513, 0.3039, 0.0868], ["O", "2a", 0.195, 0, 0.5832], ["O", "2a", 0.8236, 0, 0.4231], ["O", "4b", 0.0879, 0.1417, 0.0681], ["O", "4b", 0.2901, 0.324, 0.8919], ["O", "4b", 0.4556, 0.0763, 0.7671], ["O", "4b", 0.476, 0.2323, 0.3129]], "relaxed_in": "r²SCAN", "starting_structure": "a measured one from the Crystallography Open Database"}, "values": {"optical_gap_by_G₀W₀_and_the_Bethe–Salpeter_equation_in_eV": "3.93 (estimated for the indirect exciton, with the direct one at 4.08 eV)", "energy_of_the_lowest_direct_exciton_by_G₀W₀_and_the_Bethe–Salpeter_equation_in_eV": 4.08, "excess_of_the_least_direct_gap_over_the_band_gap_by_G₀W₀_before_the_exciton_in_eV": 0.15, "binding_energy_of_the_exciton_that_the_optical_gap_counts_in_eV": 0.42, "band_gap_by_G₀W₀_before_the_exciton_in_eV": 4.35, "is_found_to_have_a_dark_or_weak_lowest_exciton_with_no_bright_line_within_0.4_eV_(counted_as_no_if_its_brightness_isn't_calculated)": true}, "notes_on_the_results": {"notes": ["Band gap by G₀W₀: 4.35 eV, indirect, from the zone-boundary point k = (0, 1, 0) to Γ. The least direct gap is 4.50 eV, at Γ. Here k is in the reciprocal axes of the conventional cell.", "On r²SCAN's bands, all moved by one shift, the equation binds the lowest singlet exciton by 0.44 eV below the least direct gap, with an electronic permittivity of 3.34 in the random-phase approximation, after numerical corrections to the 0.55 and 0.46 eV that meshes of 48 and 128 k-points give. On G₀W₀'s own levels, by a run on a coarse mesh, that becomes 0.42 eV.", "The lowest singlet is weak, with an oscillator strength of about 0.03 per nm³, under the 0.1 that counts as bright. It sets the optical gap all the same, since it can still absorb a little, by itself or with a phonon. No bright line lies below the direct gap.", "Optical gap: 3.93 eV, with a numerical error of about 0.08 eV. That is an estimate of the indirect exciton's energy. Only the direct exciton is calculated, which lies at 4.08 eV, and the indirect one is taken to be bound as strongly. A compact exciton gains less from an indirect gap, so the real edge may lie somewhat higher. Light makes an indirect exciton only with a phonon, so absorption begins weakly."], "on_the_method": {"caveats": ["Optical gap: 3.93 eV, with a numerical error of about 0.08 eV. That is an estimate of the indirect exciton's energy."], "uncertainty_of_the_calculation": {"optical gap": "0.08 eV"}}}, "run_times": {"this_calculation": ["G₀W₀@r²SCAN quasiparticle energies with their ground state, 4 runs (18 atoms): from 13 s (3 k-points, 566 bands, 100 eV screening cutoff) to 74 s (16 k-points, 566 bands, 100 eV screening cutoff) on 4 vCPUs (Intel Xeon), summing to 2.7 min.", "G₀W₀@r²SCAN quasiparticle energies with their ground state, 2 runs (18 atoms): 39 s (3 k-points, 2,119 bands, 260 eV screening cutoff) and 60 s (32 k-points, 566 bands, 100 eV screening cutoff) on 16 vCPUs.", "r²SCAN single point with band energies (18 atoms, 48 k-points, bands at 10 k-points): 18 s on 4 vCPUs (Intel Xeon).", "r²SCAN single point with band energies, 2 runs (18 atoms, 192 k-points): 11 s (bands at 26 k-points) and 19 s (bands at 53 k-points) on 16 vCPUs.", "r²SCAN DFPT permittivity and Born charges with their ground state (18 atoms, 105 k-points, 192-point k-mesh for the field's response in a reduced basis): 4.4 min on 16 vCPUs (AMD EPYC).", "BSE@r²SCAN singlet and triplet excitons with their ground state and RPA screening, 5 runs (18 atoms): from 25 s (24 k-points, 16 valence and 3 conduction bands, 172 empty bands in the screening, 50 eV screening cutoff) to 32 min (128 k-points, 16 valence and 3 conduction bands, 172 empty bands in the screening, 50 eV screening cutoff) on 16 vCPUs, summing to 39 min.", "BSE@G₀W₀@r²SCAN singlet exciton with its quasiparticle energies and ground state (18 atoms, 48 k-points, 16 valence and 3 conduction bands, 486 empty bands in the screening, 100 eV screening cutoff): 24 min on 16 vCPUs (Intel Xeon).", "Together these used 19 vCPU-hours."]}}